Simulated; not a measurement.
{"formula": "Cs6Rb2Au2O", "space_group": "C2/m", "property": "Bader charges", "method": {"name": "r²SCAN, with Bader's analysis of the density", "program": "our DFT code", "known_error": "In our tests on over 100 crystals, our DFT code's and VASP's mean charges of an element differed by 0.01 e in the median, and by about 0.3 e at most, in perchlorates, where our DFT code's match a calculation with all the electrons."}, "notes": ["A Bader charge is not an oxidation state: in a salt it's usually smaller, and in an alloy it also counts how the atoms share the space.", "Our own script averages the atoms' charges, and gives any maximum of the density on a bond between two like atoms of a non-metal or metalloid to those atoms.", "Electrons between the atoms, as in an electride, count as an atom's unless the density has a maximum there.", "The values leave out spin–orbit coupling."], "structure": {"cell": {"a": 8.649, "b": 15.262, "c": 10.826, "beta": 91.1}, "sites": [["Cs", "4i", 0.2798, 0, 0.6488], ["Cs", "8j", 0.1313, 0.1362, 0.3461], ["Rb", "4g", 0, 0.3346, 0], ["Au", "4h", 0, 0.3312, 0.5], ["O", "2c", 0, 0, 0.5]], "relaxed_in": "r²SCAN", "starting_structure": "a calculated one from the Alexandria database"}, "values": {"mean_charges_e": {"Cs": 0.64, "Rb": -0.22, "Au": -0.99, "O": -1.46}, "mean_basin_volumes_Å3": {"Cs": 53.6, "Rb": 119.0, "Au": 59.8, "O": 20.1}}, "ground_state": {"method": "r²SCAN", "program": "our DFT code", "energy_above_hull_meV_per_atom": 42, "magnetic_order": "none"}, "notes_on_the_results": {"notes": ["The basins leave out 2% of the cell, where the density is under 0.001 electrons per bohr³."]}, "run_times": {"this_property": ["Our DFT code, r²SCAN single point with Bader charges, 2 runs (11 atoms, 144 k-points, spin-polarised): 2.5 to 2.7 min each on 16 vCPUs (Intel Xeon)."]}}